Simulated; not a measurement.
{"formula": "GaP", "space_group": "F-43m", "property": "relaxed structure and ground state", "method": {"name": "r²SCAN0", "program": "dft", "in_general": "The crystal is relaxed with density functional theory in a plane-wave PAW code, using r²SCAN0, a hybrid of r²SCAN with a quarter of exact exchange, with spin. DFT starts from a learned potential's guess (PET-MAD or PET-OMat) where that lies near the starting structure, and from the starting structure too where the guess goes far. A few collinear magnetic orders are tried wherever a moment survives, and the relaxation keeps the starting symmetry unless such an order lowers it. All this is at 0 K, for perfectly ordered crystals, without zero-point energy, spin–orbit coupling, a Hubbard U or long-range dispersion forces. Here r²SCAN relaxes each crystal first and searches its magnetic orders. r²SCAN0 then relaxes it again on a coarser k-mesh, and its energy is corrected to the usual mesh by the change that r²SCAN shows between the two. In HSE06, where we tested it, that leaves an error of about 2 meV per atom in an insulator, and up to 20 in a metal. Where both functionals give a crystal no moments and a gap of over 0.15 eV, and r²SCAN shows that the coarser mesh displaces its structure, that is corrected in the same way."}, "structure": {"cell": {"a": 5.436}, "sites": [["Ga", "4a", 0, 0, 0], ["P", "4c", 0.25, 0.25, 0.25]], "relaxed_in": "r²SCAN0", "starting_structure": "a measured one from the Crystallography Open Database", "before_relaxation": {"space_group": "F-43m", "cell": {"a": 5.45}, "sites": [["Ga", "4a", 0, 0, 0], ["P", "4c", 0.25, 0.25, 0.25]]}}, "values": {"volume_Å3_per_atom": 20.08, "density_g_per_cm3": 4.16, "formation_energy_eV_per_atom": -0.583, "band_gap_eV": 3.05, "least_direct_gap_eV": 3.82, "magnetic_order": "none"}, "measured": ["Measured at an unlisted temperature: a = 5.450 Å (Wyckoff, Crystal Structures, volume 1, 1963; COD 9008846). The relaxed volume is 0.8% smaller."], "notes_on_the_results": {"notes": ["Relaxed GaP: space group F-43m, 2 atoms in the primitive cell, 20.08 Å³ per atom, 4.16 g/cm³", "Neighbours: Ga has 4 P at 2.35 Å [GaP₄ tetrahedron]. P has 4 Ga at 2.35 Å. The shortest Ga–Ga distance is 3.84 Å.", "Formation energy: −0.583 eV per atom, from α-Ga (space group Cmce) and black P (space group Cmce; measured enthalpies start from red P or else from white P, which lies higher).", "Magnetism: no moments.", "r²SCAN had relaxed the crystal to 20.25 Å³ per atom.", "Band gap (r²SCAN0): 3.05 eV, indirect, from Γ to a point near k = (0.85, 0, 0). The least direct gap is 3.82 eV, at Γ. On this structure r²SCAN's gap is 1.83 eV, and its least direct gap is 2.43 eV. Here k is in the reciprocal axes of the conventional cell."]}, "run_times": {"this_calculation": ["r²SCAN single point, 4 runs (2 atoms): from 1 s to 2 s (both of those: 1,024 k-points) on 4 vCPUs (Intel Xeon), summing to 6 s.", "r²SCAN relaxation (2 atoms, 6×6×6 k-mesh, 3 steps): 3 s on 4 vCPUs (Intel Xeon).", "r²SCAN0 relaxation (2 atoms, 5×5×5 k-mesh, 4 steps): 18 s on 16 vCPUs (Intel Xeon).", "r²SCAN single point with band energies, 3 runs (2 atoms, 6×6×6 k-mesh): from 1 s (bands at 8 k-points) to 3 s (bands at 6 k-points) on 4 vCPUs (Intel Xeon), summing to 6 s.", "r²SCAN0 single point with band energies (2 atoms, 6×6×6 k-mesh, bands at 2 k-points): 12 s on 16 vCPUs (Intel Xeon).", "Together these used 9.0 vCPU-minutes."]}}